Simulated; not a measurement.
{"formula": "BaSrTi2N4", "space_group": "P4mm", "property": "band gap under pressure", "method": {"name": "r²SCAN, from cells of slightly less and more volume with the shape and atoms relaxed, at 0 K", "program": "dft", "known_error": "In our tests of r²SCAN on nine mostly stiff crystals without moments, the gap's dE/d ln V was on average 1.0 eV from the measured one and its dE/dP 7 meV per GPa, though a soft crystal's error per GPa can be many times that."}, "notes": ["The remaining notes are on the crystal's structure and ground state.", "The gap in r²SCAN is typically 20 to 30% too narrow, by our tests."], "caution": "Some of these results are doubtful; see the notes after them.", "structure": {"cell": {"a": 3.935, "c": 7.887}, "sites": [["Ba", "1a", 0, 0, 0], ["Sr", "1b", 0.5, 0.5, 0.3329], ["Ti", "1a", 0, 0, 0.5777], ["Ti", "1b", 0.5, 0.5, 0.743], ["N", "1a", 0, 0, 0.3464], ["N", "1b", 0.5, 0.5, 0.973], ["N", "2c", 0.5, 0, 0.6579]], "relaxed_in": "r²SCAN", "starting_structure": "a calculated one from the Open Quantum Materials Database"}, "values": {"gap_slope_with_pressure_meV_per_GPa": -18.3, "gap_slope_with_log_volume_eV": 2.08, "least_direct_gap_slope_with_log_volume_eV": 0.93, "hydrostatic_bulk_modulus_GPa": 113}, "ground_state": {"method": "r²SCAN", "program": "dft", "energy_above_hull_meV_per_atom": 14, "band_gap_eV": 1.12, "magnetic_order": "none"}, "notes_on_the_results": {"notes": ["With 2% less and more volume (steps of 0.02 in ln V), and the shape and atoms relaxed, the pressure changes by +2.42 and −2.12 GPa, which is a bulk modulus of 113 GPa. Each 1% of volume changes a by 0.21% and c by 0.58%.", "The r²SCAN gap changes by −42 meV when squeezed and by +41 meV when stretched, so dE/d ln V is 2.08 eV and dE/dP is −18.3 meV per GPa.", "The least direct gap changes by −19 meV when squeezed and by +18 meV when stretched, so its dE/d ln V is 0.93 eV and its dE/dP is −8.2 meV per GPa.", "A slope of under 1 eV in the volume is within the method's error, so even its sign is unsure."]}, "run_times": {"this_property": ["r²SCAN relaxation in a fixed cell, 7 runs (8 atoms, 294 k-points): from 20 s (3 steps) to 37 s (4 steps) on 4 vCPUs (AMD EPYC), summing to 3.1 min.", "r²SCAN single point with band energies, 3 runs (8 atoms, 64 k-points, bands at 27 k-points): 8 to 9 s each on 4 vCPUs (AMD EPYC), summing to 26 s.", "Together these used 14 vCPU-minutes."]}}